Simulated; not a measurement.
{"material": "amorphous Y₃₉Hf₃₁Zr₃₀ oxide", "nominal_atomic_percent": {"Hf": 11.05, "O": 64.35, "Y": 13.9, "Zr": 10.7}, "how_its_cells_were_made": "The learned potential PET-MAD-S 1.6 cooled 6 melts of about 100 atoms (starting temperature 4300 to 4500 K) at 96 to 290 K/ps, with its pressure corrected to DFT's, to 45% of their starting temperature, and then to 300 K in a few ps. VASP, in r²SCAN+rVV10 without spin, then relaxed each glass's atoms and volume at 0 K. Springs kept the hot anions from pairing. So fast a quench leaves more disorder than a real glass has, and the composition may really crystallise or unmix.", "cell": "Number 6 of 6. One cell's values scatter about the glass's.", "atoms_in_the_cell": {"Hf": 11, "O": 65, "Y": 14, "Zr": 11}, "structure": {"method": "A learned potential's quench, last relaxed in r²SCAN+rVV10 by our DFT code.", "cubic_cell_side_angstrom": 10.9, "positions_angstrom": {"Hf": [[2.58, 7.29, 0.4], [10.61, 7.35, 4.74], [9.97, 6.52, 8.88], [7.91, 6.14, 3.71], [1.4, 10.06, 6.47], [6.42, 3.55, 5.01], [4.34, 10.72, 0.41], [9.8, 1.39, 9.67], [4.22, 9.17, 5.69], [6.75, 5.77, 0.21], [4.24, 0.67, 3.63]], "O": [[0.13, 8.26, 7.71], [3.84, 0.57, 7.78], [5.57, 10.79, 2.13], [3.9, 9.01, 3.59], [8.6, 5.51, 9.94], [4.77, 2.95, 6.38], [3.02, 0.09, 2.02], [6.62, 4.58, 7.13], [9.97, 2.4, 5.27], [2.21, 3.1, 1.35], [8.2, 6.04, 1.7], [8.75, 2.96, 10.43], [8.2, 0.6, 0.21], [6.55, 7.76, 3.58], [5.65, 8.98, 7.12], [9.69, 8.15, 10.33], [6.1, 4.36, 9.76], [9.26, 10.4, 8.89], [2.56, 7.83, 9.37], [9.23, 5.21, 7.44], [3.09, 4.85, 6.83], [10.37, 10.45, 5.81], [3.58, 4.71, 3.64], [5.38, 2.48, 3.64], [4.07, 8.68, 0.45], [7.24, 2.07, 6.0], [1.3, 8.8, 0.96], [6.86, 3.53, 1.23], [4.26, 7.21, 5.61], [0.73, 5.13, 8.53], [3.15, 3.43, 9.18], [2.6, 0.38, 10.38], [4.85, 1.84, 0.46], [10.9, 4.71, 1.1], [0.73, 2.38, 10.05], [2.69, 10.78, 5.09], [6.42, 7.52, 10.29], [2.87, 2.08, 3.82], [5.76, 10.39, 9.84], [1.37, 8.56, 4.98], [2.89, 8.95, 7.19], [0.77, 0.0, 2.86], [1.75, 2.29, 6.63], [8.67, 7.41, 5.27], [2.94, 5.31, 0.45], [0.7, 6.55, 10.51], [1.15, 3.84, 4.6], [5.53, 10.66, 4.93], [5.34, 5.77, 1.64], [0.64, 6.1, 5.92], [10.15, 5.93, 3.43], [0.94, 0.1, 8.22], [10.51, 2.03, 2.17], [8.02, 9.15, 1.66], [6.81, 2.09, 8.73], [6.22, 5.6, 4.76], [8.24, 7.72, 8.06], [8.28, 0.13, 3.66], [7.78, 10.47, 6.61], [10.84, 0.14, 0.12], [2.22, 7.01, 2.56], [4.77, 6.36, 8.18], [8.03, 4.09, 3.83], [10.56, 8.54, 2.98], [9.55, 2.53, 8.0]], "Y": [[6.45, 6.84, 6.69], [0.71, 9.37, 9.76], [4.51, 3.69, 1.73], [0.82, 1.61, 4.36], [10.22, 7.07, 1.3], [4.48, 6.76, 3.46], [0.02, 3.98, 6.61], [1.47, 4.85, 2.76], [9.07, 3.66, 1.79], [7.76, 9.3, 10.36], [4.69, 8.42, 9.08], [2.25, 6.78, 7.27], [9.68, 10.63, 1.98], [5.94, 0.67, 7.3]], "Zr": [[6.77, 2.04, 10.75], [1.86, 9.17, 2.98], [3.1, 3.54, 5.31], [1.38, 4.4, 10.39], [8.08, 3.93, 8.54], [1.43, 1.28, 1.1], [4.71, 4.33, 8.1], [8.73, 0.92, 5.43], [6.81, 9.67, 3.18], [9.17, 9.25, 7.28], [2.4, 1.6, 8.53]]}}, "density": {"method": "The volume that VASP's r²SCAN+rVV10 gave after the learned potential's quench.", "known_error": "It was 4% from the measured density (root mean square) in 45 oxide glasses and dense films.", "g_per_cm3": 6.73}, "thermal_conductivity": {"method": "Calculated by the harmonic theory of Allen and Feldman, in r²SCAN+rVV10 without spin, by our plane-wave PAW DFT code. That relaxed the cell's atoms again at its volume, to 0.003 eV/Å, and found its force constants by perturbation theory, at 500 eV and Γ. They were interpolated to 4×4×4 wavevectors, with the long-ranged forces of the Born charges. A mode's diffusivity sums its couplings to the others by the heat flux, and we gave that sum's delta function a Gaussian's standard deviation of 1 meV, which is four spacings of the lower half of the modes. The modes have Bose–Einstein statistics, and the structure is frozen at every temperature. Anharmonicity, the long free paths of sound waves, any electrons' heat and a film's interfaces are left out.", "known_error": "It usually reads low, and it failed its check on films. For about 55 bulk oxide glasses at room temperature, it gave a median 0.8 of the measured value, and 0.65 to 1.1 for eight in ten. About a quarter of those were measured as diffusivities, which we multiplied by our own heat capacities. For 19 oxide and nitride films the median was 0.8 too, but that range was 0.5 to 1.6, and it predicted the changes between one laboratory's films no better than assuming none. In–Zn and In–Ga–Zn oxides read 0.45 to 0.75, and no oxide of Hf or Zr could be checked. Other temperatures are nearly unchecked, and the cold values can be much lower still, as Si₃N₄'s was at 100 K.", "cautions": ["Some of these results are doubtful; see the notes after them."], "at_300_k_w_per_m_k": 0.952, "along_x_y_and_z_at_300_k_w_per_m_k": [0.958, 0.993, 0.905], "by_temperature_w_per_m_k": {"100 K": 0.484, "150 K": 0.668, "200 K": 0.799, "250 K": 0.889, "300 K": 0.952, "400 K": 1.03, "500 K": 1.07, "600 K": 1.09}, "notes_on_the_results": {"cautions": ["In this cell, some interpolated modes away from Γ are imaginary, and are left out."]}}, "dielectric_response": {"method": "Perturbation theory in r²SCAN+rVV10 by our DFT code, on a shifted 2×2×2 mesh, with the ions' part from the harmonic modes at Γ. One soft mode can dominate that part in a cell.", "known_error": "These weren't themselves checked against measurements. In 356 oxide cells both constants were a median 2% above those of a method in VASP, whose static constant erred by about 25% against measured oxides. That one was 1.6 to 1.8 times too high for five of nine films with much La or Zr, and only 0.4 to 0.6 of the four highest measured constants, those of Nb₂O₅, SrTa₂O₆, LaLuO₃ and a bismuth borate.", "electronic_dielectric_constant": 4.37, "static_dielectric_constant": 30.6, "mean_born_charges_e": {"Hf": 4.82, "O": -2.5, "Y": 3.94, "Zr": 4.92}}, "notes_on_the_results": {"remarks": ["2 of the 6 melts showed Bragg peaks at first, and ended amorphous only when cooled again, faster."]}, "run_times": ["r²SCAN+rVV10 relaxation, perturbation theory with a field and Allen–Feldman sums in our DFT code (101 atoms): 689 s on 16 vCPUs (AMD EPYC)."]}